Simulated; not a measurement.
{"formula": "Ca4Mg3Cu2", "space_group": "C2/m", "property": "relaxed structure and formation energy", "method": {"name": "r²SCAN", "program": "dft", "known_error": "On alloys and other crystals with few anions or none in our tests, it missed measured formation enthalpies by 0.05 eV per atom and volumes by 1.5% on average. Its competing phases and elements may have used any of our builds. Put on one zero, their energies agreed within 0.13 meV per atom in nine of ten, but about one magnetic run in fifty ended in another state."}, "notes": ["A learned potential took the relaxation's first steps, and DFT finished it. No distortion of lower symmetry was looked for, except any that an order of spins or orbitals brings, so the crystal may be unstable against one.", "The hull is built from a list of measured and predicted phases of these elements, in the same method. Most of those were relaxed by a learned potential and then loosely by DFT, which in a few left the potential's cell as it was.", "In our tests the cohesive energies of 22 transition metals missed by 0.4 eV per atom on average, and a compound carries its elements' errors in proportion.", "The states at the Fermi level are averaged over about 0.1 eV.", "A label such as Ca1 counts that element's sites, in the structure's order.", "The formation energy is relative to fcc Ca, hcp Mg and fcc Cu.", "Our list of phases has no other structure of this formula, so none was compared."], "structure": {"cell": {"a": 15.215, "b": 4.066, "c": 8.484, "beta": 105.48}, "sites": [["Ca", "4i", 0.3018, 0, 0.8132], ["Ca", "4i", 0.4256, 0, 0.2675], ["Mg", "2a", 0, 0, 0], ["Mg", "4i", 0.1027, 0, 0.4301], ["Cu", "4i", 0.2824, 0, 0.4566]], "relaxed_in": "r²SCAN", "before_relaxation": {"source": "a calculated one from the Alexandria database", "space_group": "C2/m", "cell": {"a": 14.755, "b": 4.267, "c": 8.356, "beta": 104.6}, "sites": [["Ca", "4i", 0.2995, 0, 0.8113], ["Ca", "4i", 0.4305, 0, 0.2658], ["Mg", "2a", 0, 0, 0], ["Mg", "4i", 0.102, 0, 0.4362], ["Cu", "4i", 0.2848, 0, 0.457]]}}, "values": {"formation_energy_eV_per_atom": -0.073, "energy_above_hull_meV_per_atom": 42, "cohesive_energy_eV_per_atom": 2.43, "band_gap_eV": 0.0, "states_at_fermi_level_per_eV_per_atom": 0.64, "unenhanced_sommerfeld_coefficient_mJ_per_K2_per_mol_of_atoms": 1.51, "density_g_per_cm3": 2.37, "volume_Å3_per_atom": 28.1, "magnetic_order": "none", "dimensions_of_bonding": 3, "is_polar": false, "nearest_neighbours_Å": {"Cu–Cu": 2.46, "Mg–Cu": 2.68, "Ca–Cu": 2.96, "Ca–Mg": 3.36}, "neighbours": {"Ca1": "3 Cu (1 at 2.96 and 2 at 3.07 Å), 5 Mg (2 at 3.48, 2 at 3.63 and 1 at 3.81 Å) and 3 Ca (1 at 3.81 and 2 at 3.91 Å)", "Ca2": "1 Cu at 3.03 Å, 6 Mg (2 at 3.36, 2 at 3.39 and 2 at 3.46 Å) and 6 Ca at 3.81 to 4.07 Å", "Mg1": "8 Ca (4 at 3.46 and 4 at 3.63 Å) and 2 Mg at 3.57 Å", "Mg2": "3 Cu (1 at 2.68 and 2 at 2.69 Å), 6 Ca (2 at 3.36, 2 at 3.39 and 2 at 3.48 Å) and 2 Mg at 3.57 and 3.63 Å", "Cu": "2 Cu at 2.46 Å, 3 Mg (1 at 2.68 and 2 at 2.69 Å) and 4 Ca (1 at 2.96, 1 at 3.03 and 2 at 3.07 Å)"}, "lowest_mixture_of_other_formulas": [{"formula": "CaMg2", "space_group": "P6_3/mmc", "share_of_atoms": 0.5, "formation_energy_eV_per_atom": -0.131, "structure_is_from": "the Materials Project"}, {"formula": "CaCu", "space_group": "P2_1/m", "share_of_atoms": 0.333, "formation_energy_eV_per_atom": -0.108, "structure_is_from": "the Materials Project"}, {"formula": "Ca2Cu", "space_group": "Pnma", "share_of_atoms": 0.167, "formation_energy_eV_per_atom": -0.084, "structure_is_from": "the Materials Project"}], "energy_above_that_mixture_meV_per_atom": 42}, "notes_on_the_results": {"notes": ["No moments survive from a start with parallel spins."]}, "run_times": {"relaxation_and_ground_state": ["The learned potential PET-MAD, first guess at the structure, which DFT may not use (9 atoms): 12 s on 4 vCPUs (AMD EPYC).", "r²SCAN single point, 2 runs (9 atoms): 13 s (144 k-points, light settings) and 23 s (36 k-points, spin-polarised) on 4 vCPUs (AMD EPYC).", "r²SCAN single point, 2 runs (9 atoms): 12 s (400 k-points) and 12 s (144 k-points, spin-polarised, light settings) on 16 vCPUs (AMD EPYC).", "r²SCAN relaxation, 2 runs (9 atoms): 11 s (160 k-points, 4 steps) and 15 s (400 k-points, 5 steps) on 16 vCPUs (AMD EPYC).", "r²SCAN single point with band energies (9 atoms, 200 k-points, bands at 277 k-points): 12 s on 16 vCPUs (AMD EPYC).", "Together these used 20 vCPU-minutes."]}}